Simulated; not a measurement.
{"material": "amorphous SiO₂/largely crystalline HfO₂ with an oxide layer of 50% Hg and 50% La", "family": "dipole layers between amorphous silica and largely crystalline hafnia", "design": {"dopant": "La", "codopant": "Hg", "share": 50}, "added_cations_1e14_per_cm2": {"Hg": 3.63, "La": 3.63}, "method": "Learned potentials made this structure. NEP89 quenched the two films, and PET-MAD relaxed them, and then, with every mass set to 25 u, melted the middle of the stack at 5000 K, held it at 3200 K for 4.5 ps, cooled it to 1400 K in 9 ps and then to 100 K, and relaxed it. r²SCAN at 500 eV (PAW, Γ point, dipole correction) then relaxed it for up to 12 steps, towards 0.12 eV/Å. Atoms tagged 0 stayed where the potentials put them, and those tagged 2 moved as one body. The undoped stacks' and crystalline oxides' values were calculated beforehand in the DFT code, with the same PAW files. A threshold shift is the vacuum step of a blank, which is the same stack with a layer of HfO₂, less this stack's.", "check_against_measurements": "This method missed its check: for six elements, differences between mean shifts were 0.32 V off, where 0.25 was allowed and predicting no change gives 0.44. That supports a large change's direction, and not its size. The other quantities are unchecked. No measured shift was compared for Hg.", "limits": "There is no silicon channel, gate metal or fixed charge, and the layer was put at the interface by hand. The potentials have no explicit long-range electrostatics. PET-MAD's energies favour large dipoles more than r²SCAN's do, so it probably exaggerates differences between layers. The slab's free faces can set its gap. The melt's height is fixed by an assumed volume for each oxide, which the added thickness mostly repeats.", "note": "This is one small glass. Its step scatters from glass to glass by 0.6 to 1.2 V, depending on the layer, so only the mean of many is a prediction. A state's shares are as the DFT code divides it among the atoms, and another division would give other shares.", "zero_of_the_shifts": "The blank only adds HfO₂ to HfO₂, which should shift nothing, yet its vacuum step lies 0.26 ± 0.05 V from that of the stack with no layer, for an unknown cause. So the zero of these shifts is unsure by about that much, and those from the blank were mostly more negative than the measured ones.", "left_out_of_the_mean_because": "the gap was under 0.2 eV", "r2SCAN": {"vacuum_step_hafnia_less_silica_eV": -1.086, "slab_gap_eV": 0.055, "highest_filled_state_shares": {"O": 0.7, "Si": 0.01, "Hf": 0.02, "Hg": 0.27, "La": 0.01}, "lowest_empty_state_shares": {"O": 0.92, "Si": 0.0, "Hf": 0.03, "Hg": 0.05, "La": 0.01}, "threshold_shift_V": -0.439, "largest_force_left_eV_per_angstrom": 0.117, "dopants": {"Hg": {"effective_coordination_number": 1.73, "oxygen_bond_angstrom": 2.121, "share_of_its_oxygens_on_Si": 0.57, "share_of_its_oxygens_on_Hf": 0.29}, "La": {"effective_coordination_number": 5.22, "oxygen_bond_angstrom": 2.441, "share_of_its_oxygens_on_Si": 0.33, "share_of_its_oxygens_on_Hf": 0.62}}, "Si_O_Si_bridges": 44, "oxygens_on_one_Si": 8, "O_O_bonds": 0}, "structure_from_the_learned_potentials": {"cell_angstrom": [10.5, 10.5, 29.0], "elements": "O Si Si O O O Si O O O O Si O Si Si O Si Si O O O Si Si O O O O O O O O O Si O O O Si Si O O O Si O O O O Si O Si O Si O O O O Si O O Si Si O O Si Si O O Si O Si O O O Hf O O Hf O O Hf O O O Hf Hf Hf O O Hf O O Hf O O Hf O O O Hf O O O O O O Hf Hf O O O O O O O O O O O Hf Hf O O O O O O Hf Hf O O Hf O O Hf Hf Hf O O O O Hf O Hf Hf Hf Hg O Hg O O O La La O O O O O La O La Hg Hg", "tags": "110111100111101011111011101101111001010000000011000001100111110010010000122122112221122122111222111111122111211212221221112122122211222221111221111111111111111111", "positions_angstrom": [[1.538, 2.601, 9.608], [1.45, 7.813, 9.31], [0.545, 3.571, 8.789], [0.679, 4.684, 15.397], [10.333, 4.484, 9.923], [7.242, 5.181, 12.508], [4.496, 2.131, 11.601], [4.433, 6.752, 5.202], [5.133, 9.379, 5.698], [8.764, 9.685, 10.598], [4.859, 5.514, 9.43], [9.933, 6.001, 10.251], [9.372, 0.686, 12.749], [8.955, 9.348, 6.839], [5.502, 9.919, 11.912], [5.259, 4.156, 5.258], [9.494, 8.413, 14.285], [8.435, 10.022, 12.158], [9.958, 1.393, 10.096], [4.896, 1.789, 10.026], [5.736, 3.035, 12.15], [8.358, 6.497, 8.092], [1.094, 7.334, 12.299], [8.33, 2.936, 11.79], [3.156, 2.838, 12.054], [4.256, 7.725, 7.639], [8.44, 6.362, 9.75], [10.363, 6.369, 11.754], [6.817, 6.023, 8.016], [6.928, 0.059, 12.334], [8.499, 8.647, 12.983], [5.128, 8.543, 12.656], [5.822, 0.619, 9.367], [9.848, 2.943, 7.815], [9.446, 10.3, 8.053], [0.49, 8.323, 13.498], [4.066, 5.213, 5.636], [0.884, 1.738, 10.851], [5.896, 3.523, 7.668], [5.955, 1.586, 5.743], [10.474, 4.151, 5.525], [6.244, 3.152, 6.122], [1.408, 8.662, 7.876], [2.59, 8.597, 5.635], [10.284, 9.016, 5.913], [8.441, 7.936, 7.412], [7.022, 3.842, 11.595], [0.425, 2.634, 12.185], [6.064, 0.06, 6.356], [7.864, 3.404, 5.936], [1.165, 8.214, 6.342], [2.559, 4.74, 5.188], [1.379, 4.453, 7.692], [7.409, 1.011, 9.328], [1.694, 0.44, 11.272], [1.242, 4.994, 6.14], [0.971, 6.608, 6.171], [2.612, 6.696, 9.307], [9.417, 2.321, 12.816], [8.902, 0.37, 9.474], [5.549, 9.789, 10.286], [6.903, 4.099, 9.996], [9.262, 3.897, 6.6], [3.867, 6.323, 8.429], [1.466, 8.228, 10.911], [5.434, 0.229, 7.856], [4.122, 8.143, 6.041], [0.114, 6.954, 9.124], [6.134, 4.733, 8.73], [9.126, 5.378, 7.242], [7.634, 10.082, 6.199], [3.843, 5.244, 7.235], [2.459, 4.974, 19.702], [5.59, 7.706, 21.995], [5.589, 10.429, 21.801], [9.365, 2.349, 19.21], [9.09, 7.705, 21.993], [7.342, 5.219, 23.756], [10.469, 0.314, 16.546], [3.057, 9.706, 14.934], [9.092, 10.428, 21.802], [0.339, 2.778, 23.806], [9.09, 3.926, 23.383], [9.077, 5.67, 19.51], [0.713, 4.26, 17.333], [3.839, 5.22, 23.756], [9.088, 2.454, 21.993], [4.584, 3.967, 16.774], [3.839, 8.028, 23.808], [7.339, 2.778, 23.812], [8.667, 9.625, 19.678], [9.428, 9.761, 15.179], [0.77, 8.905, 16.854], [9.091, 9.175, 23.385], [0.34, 8.027, 23.808], [0.341, 10.47, 23.759], [9.149, 0.35, 18.197], [0.76, 7.877, 18.594], [4.561, 0.162, 17.669], [2.629, 8.787, 18.991], [7.179, 6.242, 20.139], [6.629, 9.455, 19.203], [9.103, 7.802, 18.866], [0.339, 5.22, 23.756], [2.09, 3.925, 23.383], [3.063, 0.674, 16.34], [3.71, 6.502, 20.166], [3.805, 0.941, 20.186], [7.34, 10.468, 23.759], [0.423, 6.459, 20.191], [0.222, 4.025, 19.418], [9.092, 5.179, 21.799], [3.986, 3.893, 20.194], [2.091, 10.428, 21.802], [5.59, 5.18, 21.8], [5.59, 2.454, 21.996], [7.575, 1.215, 20.128], [5.59, 3.926, 23.383], [7.339, 6.59, 22.283], [1.758, 6.179, 17.904], [5.642, 2.695, 18.492], [7.97, 3.856, 19.489], [2.09, 2.454, 21.994], [9.444, 5.384, 17.54], [3.84, 2.778, 23.809], [3.84, 1.339, 22.284], [5.892, 4.425, 19.726], [7.34, 8.027, 23.81], [2.089, 5.179, 21.8], [2.09, 9.175, 23.384], [0.286, 9.377, 19.897], [6.427, 3.65, 15.824], [0.339, 6.59, 22.282], [5.591, 9.176, 23.385], [0.338, 1.339, 22.283], [2.09, 7.706, 21.992], [3.84, 10.469, 23.76], [5.322, 5.393, 18.088], [0.357, 1.41, 20.21], [1.971, 0.049, 19.684], [9.07, 7.024, 14.92], [7.339, 1.34, 22.285], [3.839, 6.59, 22.282], [5.595, 0.84, 19.278], [6.51, 1.562, 15.461], [10.012, 2.541, 17.282], [2.188, 10.405, 13.178], [1.681, 0.739, 17.809], [2.246, 6.545, 13.071], [3.832, 2.345, 15.649], [4.932, 7.833, 18.672], [2.235, 3.56, 14.093], [9.23, 2.914, 14.262], [3.641, 5.078, 15.42], [4.703, 7.876, 16.329], [1.288, 1.284, 15.32], [4.502, 0.631, 12.336], [2.618, 7.23, 15.435], [2.656, 3.798, 17.85], [8.594, 4.844, 15.356], [5.807, 9.545, 15.612], [6.178, 6.854, 12.488]]}, "structure_after_r2SCAN": {"cell_angstrom": [10.5, 10.5, 29.0], "elements": "O Si Si O O O Si O O O O Si O Si Si O Si Si O O O Si Si O O O O O O O O O Si O O O Si Si O O O Si O O O O Si O Si O Si O O O O Si O O Si Si O O Si Si O O Si O Si O O O Hf O O Hf O O Hf O O O Hf Hf Hf O O Hf O O Hf O O Hf O O O Hf O O O O O O Hf Hf O O O O O O O O O O O Hf Hf O O O O O O Hf Hf O O Hf O O Hf Hf Hf O O O O Hf O Hf Hf Hf Hg O Hg O O O La La O O O O O La O La Hg Hg", "tags": "110111100111101011111011101101111001010000000011000001100111110010010000122122112221122122111222111111122111211212221221112122122211222221111221111111111111111111", "positions_angstrom": [[1.559, 2.608, 9.573], [1.443, 7.796, 9.282], [0.545, 3.571, 8.789], [0.626, 4.625, 14.968], [10.318, 4.455, 9.933], [7.334, 5.157, 12.479], [4.584, 2.119, 11.514], [4.433, 6.752, 5.202], [5.133, 9.379, 5.698], [8.755, 9.643, 10.487], [4.862, 5.509, 9.436], [9.927, 5.978, 10.227], [9.476, 0.573, 12.605], [8.955, 9.348, 6.839], [5.564, 9.896, 11.859], [5.259, 4.156, 5.258], [9.566, 8.383, 14.192], [8.5, 9.928, 12.055], [9.97, 1.399, 10.068], [4.972, 1.806, 9.96], [5.791, 3.033, 12.135], [8.358, 6.497, 8.092], [1.121, 7.268, 12.222], [8.387, 2.894, 11.772], [3.209, 2.821, 11.819], [4.256, 7.725, 7.639], [8.44, 6.378, 9.755], [10.364, 6.323, 11.738], [6.817, 6.023, 8.016], [7.005, -0.04, 12.334], [8.639, 8.541, 12.836], [5.149, 8.498, 12.55], [5.878, 0.622, 9.331], [9.848, 2.943, 7.815], [9.446, 10.3, 8.053], [0.594, 8.191, 13.503], [4.066, 5.213, 5.636], [0.914, 1.72, 10.781], [5.896, 3.523, 7.668], [5.955, 1.586, 5.743], [10.474, 4.151, 5.525], [6.244, 3.152, 6.122], [1.408, 8.662, 7.876], [2.59, 8.597, 5.635], [10.284, 9.016, 5.913], [8.441, 7.936, 7.412], [7.09, 3.811, 11.56], [0.468, 2.577, 12.157], [6.064, 0.06, 6.356], [7.864, 3.404, 5.936], [1.165, 8.214, 6.342], [2.559, 4.74, 5.188], [1.379, 4.453, 7.692], [7.443, 1.059, 9.299], [1.741, 0.408, 11.094], [1.242, 4.994, 6.14], [0.971, 6.608, 6.171], [2.618, 6.695, 9.316], [9.466, 2.193, 12.762], [8.913, 0.386, 9.44], [5.629, 9.789, 10.244], [6.94, 4.101, 9.982], [9.262, 3.897, 6.6], [3.867, 6.323, 8.429], [1.429, 8.223, 10.884], [5.434, 0.229, 7.856], [4.122, 8.143, 6.041], [0.129, 6.905, 9.097], [6.134, 4.733, 8.73], [9.126, 5.378, 7.242], [7.634, 10.082, 6.199], [3.843, 5.244, 7.235], [2.336, 5.094, 19.248], [5.714, 7.796, 21.576], [5.713, 10.519, 21.382], [9.462, 2.385, 18.875], [9.213, 7.795, 21.574], [7.465, 5.309, 23.337], [10.59, 0.519, 16.184], [3.245, 9.747, 14.668], [9.216, 10.518, 21.383], [0.463, 2.868, 23.387], [9.214, 4.016, 22.964], [9.21, 5.738, 19.114], [0.762, 4.284, 16.884], [3.963, 5.31, 23.337], [9.212, 2.545, 21.574], [4.7, 4.033, 16.461], [3.963, 8.118, 23.389], [7.463, 2.868, 23.392], [8.823, 9.671, 19.322], [9.488, 9.779, 15.016], [0.932, 9.033, 16.465], [9.215, 9.265, 22.966], [0.464, 8.117, 23.388], [0.464, 10.56, 23.339], [9.294, 0.414, 17.875], [0.85, 7.96, 18.156], [4.73, 0.236, 17.308], [2.789, 8.795, 18.549], [7.305, 6.345, 19.709], [6.789, 9.53, 18.853], [9.245, 7.855, 18.461], [0.462, 5.31, 23.337], [2.214, 4.015, 22.964], [3.215, 0.775, 15.974], [3.775, 6.541, 19.723], [3.907, 1.031, 19.772], [7.463, 10.558, 23.339], [0.603, 6.517, 19.751], [0.336, 4.112, 19.037], [9.215, 5.269, 21.38], [4.088, 4.177, 19.74], [2.214, 10.518, 21.382], [5.714, 5.27, 21.381], [5.714, 2.544, 21.576], [7.694, 1.324, 19.718], [5.714, 4.016, 22.964], [7.463, 6.68, 21.863], [1.791, 6.239, 17.45], [5.663, 2.806, 18.238], [8.096, 3.941, 19.086], [2.214, 2.544, 21.574], [9.534, 5.373, 17.161], [3.964, 2.868, 23.39], [3.963, 1.429, 21.865], [6.102, 4.552, 19.353], [7.464, 8.117, 23.391], [2.213, 5.269, 21.381], [2.214, 9.265, 22.965], [0.442, 9.416, 19.509], [6.521, 3.724, 15.563], [0.463, 6.68, 21.863], [5.714, 9.266, 22.966], [0.462, 1.429, 21.864], [2.213, 7.796, 21.572], [3.964, 10.559, 23.34], [5.518, 5.484, 17.717], [0.502, 1.47, 19.792], [2.099, 0.104, 19.289], [9.022, 7.081, 14.89], [7.463, 1.43, 21.865], [3.963, 6.68, 21.863], [5.724, 0.88, 18.953], [6.818, 1.626, 15.084], [10.125, 2.567, 16.95], [2.26, 10.375, 12.958], [1.82, 0.824, 17.431], [2.32, 6.433, 12.881], [3.95, 2.464, 15.324], [5.205, 7.871, 18.267], [2.406, 3.807, 13.714], [9.134, 2.615, 14.254], [3.778, 5.205, 15.157], [4.984, 7.922, 15.989], [1.434, 1.35, 14.95], [4.603, 0.64, 12.276], [2.833, 7.373, 15.142], [2.712, 3.892, 17.532], [8.579, 4.865, 15.006], [6.088, 9.62, 15.347], [6.244, 6.833, 12.376]]}, "run_times": ["melt and quench of 2 cells with the learned potential PET-MAD, 64 runs (162 atoms): 2,483 to 5,645 s each on 4 vCPUs (AMD EPYC, Intel Xeon).", "r²SCAN relaxation, 117 runs (162 atoms): 129 to 1,489 s each on 16 vCPUs (AMD EPYC, Intel Xeon).", "HSE06 single point, 3 runs (162 atoms): 426 to 849 s each on 16 vCPUs (AMD EPYC, Intel Xeon)."]}